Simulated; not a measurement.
{"formula": "Co3NiSi8", "space_group": "Pm-3m", "property": "pair of antisites", "of": {"defect": "Co and Ni on each other's sites", "charge": 0}, "method": {"name": "r²SCAN supercell, relaxed in a fixed cell", "program": "dft", "known_error": "It wasn't checked against measurement; in seven tests a larger cell changed it by up to 0.34 eV, and may change it by more where the two atoms aren't neighbours or leave their sites."}, "notes": ["Two nearby atoms of unlike elements, from among Co, Ni and Si, were exchanged in a supercell of 96 atoms that repeats every 10.6 Å, and all atoms were relaxed in the fixed cell."], "structure": {"cell": {"a": 5.324}, "sites": [["Co", "3c", 0, 0.5, 0.5], ["Ni", "1a", 0, 0, 0], ["Si", "8g", 0.2521, 0.2521, 0.2521]], "relaxed_in": "r²SCAN", "starting_structure": "an ordered model of a disordered alloy, made by putting other elements into a structure from the Materials Project or the Crystallography Open Database and relaxing it with the learned potential PET-OMat"}, "values": {"energy_to_exchange_two_nearby_atoms_eV": 0.04}, "ground_state": {"method": "r²SCAN", "program": "dft", "energy_above_hull_meV_per_atom": 0, "magnetic_order": "none"}, "notes_on_the_results": {"notes": ["The cheapest pair is Co–Ni (3.76 Å), whose exchange takes 0.04 eV.", "The mean distance to the atoms that were nearest to each site goes from 2.30 to 2.32 Å with Ni on Co's site (8 Si) and from 2.32 to 2.30 Å with Co on Ni's site (8 Si).", "A learned potential (PET-OMat) gave DFT its first guess, and found no other low minimum by pushing the atoms around this pair, leaving aside any in which it goes back. Further pairs were relaxed only with that potential, which puts Ni–Si (2.32 Å) and Co–Si (2.30 Å) higher, though it can misrank them."]}, "run_times": {"this_property": ["The learned potential PET-OMat, relaxations of a supercell with an antisite pair (96 atoms, 3 defect positions): 33 s on 16 vCPUs (AMD EPYC).", "r²SCAN relaxation in a fixed cell, 2 runs (96 atoms, 3×3×3 k-mesh): 82 s (3 steps) and 1.9 min (4 steps) on 16 vCPUs (AMD EPYC).", "r²SCAN single point, 3 runs (96 atoms): from 2.3 min (3×3×3 k-mesh, spin-polarised) to 4.1 min (128 k-points) on 16 vCPUs (AMD EPYC), summing to 9.2 min.", "r²SCAN single point, 2 runs (12 atoms): 7 s (6×6×6 k-mesh) and 12 s (1,024 k-points) on 4 vCPUs (AMD EPYC).", "Together these used 3.5 vCPU-hours.", "Its runs, timed or not, include those on the perfect crystal."]}}